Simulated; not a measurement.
{"material": "amorphous Ge₂₁Te₇₉", "family": "selector and phase-change alloys", "design": {"base": "Te", "second": "Ge", "second_percent": 21, "third": null, "third_percent": 0, "fourth": null, "fourth_percent": 0}, "nominal_atomic_percent": {"Ge": 21.0, "Te": 79.0}, "method": "One cell of this glass, which learned potentials quenched from the melt and DFT then relaxed. One cell's values scatter about the glass's. The melts were cooled under a load, which was chosen to bring six trial glasses near their measured densities. So fast a quench leaves more disorder than a real glass has, and the composition may really crystallise or unmix. VASP then calculated the cells in r²SCAN+rVV10 at one k-point, without spin. A cell counts as relaxed if no force is over 0.15 eV/Å. A learned potential proposes how the ions follow a strain or a field, and directions in which it slides are pinned. That can leave one cell's modulus a fifth too high. The moduli are Voigt's averages, an upper bound. Neighbours are counted within 0.4 Å of the sum of their covalent radii but not across four-membered rings, and their means are over the atoms. The mean bond length averages each kind of bond's median. The formation energy is from the elements' crystals and molecules, whose runs had their own cutoff and k-meshes, with no correction. The electrons' responses are plain r²SCAN's. The spectrum is of independent electrons on a finer mesh, with the empty bands raised by HSE06's shift. Tauc's line is fitted where α is 100,000 to 400,000 per cm. The index is at 1550 nm, from that spectrum alone. The index leaves out the defects' absorption, below the Tauc gap or under 0.25 eV in r²SCAN. A nearly gapless cell's index can be a fifth from the others'.", "check_against_measurements": {"summary": "Against measurements on chalcogenide films and glasses, this method's mean error, and its root-mean-square error in a change, were: density 3% low and 4% (32 cases, and 1 with no value); Young's modulus 14% low and 20% (32 cases); index 7% high and 11% (18 cases); dielectric constant κ 4% high and 24% (8 cases, and 2 with no value); Tauc gap 22% low and 29% (27 cases). Over amorphous materials of all sorts, they were 1% high and 2% for 50 bond lengths, and 1% high and 13% for 53 coordination numbers. Between like materials the Tauc gap did no better than predicting no change. There were too few cases to judge dielectric constant κ. No formation energy or thermal conductivity was compared.", "properties": {"density": {"bar": "met", "least_change_taken_as_resolved": "10%"}, "Young's modulus": {"bar": "missed, with an error in a change of 20%, against a bar of 13% and 44% for predicting no change", "least_change_taken_as_resolved": "22%"}, "refractive index": {"bar": "missed, with an error in a change of 11%, against a bar of 3.5% and 22% for predicting no change", "least_change_taken_as_resolved": "13%"}, "mean bond length": {"bar": "missed, with an error in a change of 2.7% among films, against a bar of 2% and 22% for predicting no change", "least_change_taken_as_resolved": "4%"}, "mean coordination number": {"bar": "missed, with an error in a change of 13% (15% among films), against a bar of 10% and 69% for predicting no change", "least_change_taken_as_resolved": "17%"}}, "failed": {"Tauc gap, between like materials": "an error in a change of 29%, against a bar of 9% and 24% for predicting no change"}}, "atoms_in_the_cell": {"Ge": 21, "Te": 79}, "density_g_per_cm3": 5.471, "youngs_modulus_gpa": 17.647, "mean_coordination": 2.58, "mean_bond_length_angstrom": 2.723, "formation_energy_ev_per_atom": 0.083, "refractive_index": 4.372, "tauc_gap_ev": 0.545, "bulk_modulus_gpa": 16.968, "shear_modulus_gpa": 6.651, "hse06_gap_between_levels_at_gamma_ev": 0.288, "failures": ["It gave no response to a field. Its gap in r²SCAN is under 0.25 eV, which is too narrow for a finite field."], "structure_from_the_learned_potential": {"cubic_cell_side_angstrom": 15.157, "positions_angstrom": {"Ge": [[11.594, 5.508, 1.71], [8.398, 8.943, 14.392], [3.516, 5.731, 5.077], [12.348, 1.736, 3.404], [3.072, 8.271, 2.17], [1.607, 9.686, 8.196], [15.156, 0.663, 13.797], [14.023, 1.301, 7.202], [9.584, 12.267, 13.922], [6.848, 13.951, 12.056], [0.948, 0.258, 1.864], [13.854, 14.4, 10.522], [4.965, 0.531, 1.905], [0.6, 4.688, 13.05], [14.243, 11.066, 9.852], [3.036, 2.756, 14.813], [10.43, 0.444, 13.033], [10.394, 14.665, 6.45], [15.152, 11.536, 1.067], [14.292, 6.787, 9.923], [3.764, 12.074, 10.046]], "Te": [[14.888, 3.735, 6.662], [9.624, 7.194, 6.031], [6.559, 13.183, 14.514], [13.291, 5.607, 3.628], [14.138, 13.923, 1.087], [12.855, 4.746, 9.076], [12.904, 10.339, 0.379], [13.194, 4.371, 13.49], [9.407, 6.777, 2.325], [5.841, 9.612, 14.283], [9.528, 10.521, 0.939], [7.946, 3.253, 1.943], [9.317, 14.119, 11.168], [1.744, 5.225, 0.217], [10.785, 2.994, 1.358], [11.526, 1.525, 7.875], [1.504, 15.106, 4.422], [5.787, 6.824, 4.481], [0.586, 12.014, 7.777], [10.774, 8.235, 8.315], [6.39, 10.144, 2.16], [6.585, 1.702, 5.669], [0.072, 12.716, 12.008], [3.789, 12.716, 7.48], [6.256, 11.774, 10.764], [4.689, 3.101, 2.276], [9.884, 9.501, 4.43], [1.624, 2.434, 12.278], [6.458, 12.094, 6.887], [9.063, 10.374, 8.624], [12.849, 1.183, 12.073], [5.136, 13.896, 3.898], [7.374, 12.69, 2.848], [8.058, 6.946, 11.412], [1.4, 6.347, 11.17], [10.18, 0.166, 3.904], [2.624, 13.928, 11.521], [12.653, 8.123, 11.385], [14.909, 2.352, 0.807], [5.316, 3.972, 13.622], [8.453, 3.573, 5.077], [3.008, 14.803, 0.335], [9.424, 9.323, 12.057], [3.906, 6.397, 13.796], [3.327, 3.135, 5.061], [2.514, 9.815, 10.661], [7.196, 0.542, 0.554], [5.218, 6.796, 1.742], [10.54, 14.391, 0.14], [10.988, 5.551, 11.086], [12.244, 11.467, 13.071], [5.492, 4.809, 10.598], [5.513, 8.134, 11.731], [5.236, 0.855, 11.91], [8.482, 6.367, 14.888], [3.549, 8.997, 6.571], [12.937, 9.863, 3.829], [6.332, 9.399, 7.699], [10.395, 11.756, 6.119], [6.125, 5.407, 7.843], [2.111, 11.282, 14.73], [12.023, 3.742, 5.28], [14.775, 8.053, 7.699], [7.954, 0.031, 7.383], [3.738, 10.608, 3.093], [12.201, 12.846, 9.356], [8.848, 4.565, 7.758], [9.39, 3.155, 10.512], [0.468, 0.498, 9.068], [1.685, 8.565, 15.06], [14.042, 14.727, 5.207], [11.65, 12.498, 3.626], [3.076, 6.296, 7.581], [12.766, 6.74, 14.826], [0.471, 10.881, 3.522], [2.347, 3.205, 7.799], [9.101, 2.661, 13.225], [5.689, 2.202, 9.539], [1.579, 6.857, 3.748]]}}, "structure_relaxed_by_dft": {"cubic_cell_side_angstrom": 15.215, "positions_angstrom": {"Ge": [[11.542, 5.383, 1.67], [8.401, 8.984, 14.544], [3.522, 5.761, 5.14], [12.358, 1.638, 3.296], [3.033, 8.317, 2.198], [1.7, 9.771, 8.08], [0.013, 0.551, 13.822], [14.158, 1.369, 7.204], [9.541, 12.339, 14.042], [6.845, 14.044, 12.145], [1.012, 0.106, 1.807], [13.961, 14.498, 10.485], [4.89, 0.451, 1.924], [0.536, 4.673, 13.087], [14.404, 11.044, 9.844], [3.126, 2.711, 14.633], [10.529, 0.464, 13.226], [10.378, 14.669, 6.579], [15.116, 11.504, 0.897], [14.418, 6.858, 9.932], [3.808, 12.247, 9.979]], "Te": [[14.946, 3.843, 6.678], [9.747, 7.256, 6.077], [6.517, 13.341, 14.608], [13.462, 5.316, 3.39], [14.185, 13.928, 1.004], [12.94, 4.861, 9.025], [12.873, 10.307, 0.271], [13.182, 4.358, 13.533], [9.459, 6.778, 2.464], [5.866, 9.731, 14.354], [9.509, 10.601, 1.055], [7.206, 3.346, 2.143], [9.363, 14.252, 11.34], [1.794, 5.057, 0.19], [10.637, 2.92, 1.336], [11.649, 1.429, 7.899], [1.531, 14.984, 4.352], [5.833, 6.766, 4.46], [0.55, 12.054, 7.628], [10.871, 8.356, 8.422], [6.365, 10.149, 2.113], [6.673, 1.548, 5.972], [0.12, 12.77, 11.936], [3.748, 12.75, 7.359], [6.304, 11.95, 10.695], [4.383, 3.065, 2.298], [10.065, 9.648, 4.594], [1.491, 2.401, 12.265], [6.422, 12.134, 6.806], [9.292, 10.583, 8.698], [12.966, 1.149, 12.175], [5.279, 13.95, 3.959], [7.427, 12.669, 2.733], [8.063, 7.044, 11.526], [1.43, 6.291, 11.191], [10.18, 0.092, 4.024], [2.686, 14.026, 11.589], [12.826, 8.302, 11.369], [14.98, 2.233, 0.772], [5.299, 4.106, 13.613], [8.343, 3.563, 5.152], [3.077, 14.509, 0.411], [9.531, 9.334, 12.236], [3.871, 6.507, 13.89], [3.344, 3.136, 5.26], [2.576, 9.954, 10.547], [7.046, 0.768, 0.51], [5.105, 6.764, 1.743], [10.513, 14.429, 0.241], [11.066, 5.74, 11.023], [12.229, 11.622, 13.109], [5.606, 4.844, 10.582], [5.521, 8.225, 11.754], [5.185, 0.859, 12.026], [8.378, 6.426, 15.142], [3.741, 9.059, 6.477], [13.044, 9.933, 3.943], [6.331, 9.498, 7.688], [10.905, 11.793, 6.355], [6.231, 5.499, 7.856], [1.899, 11.022, 14.481], [12.083, 3.651, 5.153], [14.939, 8.098, 7.686], [8.194, 0.274, 7.858], [3.68, 10.74, 2.953], [12.264, 12.799, 9.533], [8.915, 4.554, 7.76], [9.701, 3.197, 10.635], [0.561, 0.588, 9.074], [1.504, 8.422, 15.213], [14.129, 14.874, 5.206], [11.752, 12.52, 3.634], [3.208, 6.398, 7.673], [12.633, 6.711, 14.853], [0.5, 10.864, 3.334], [2.312, 3.404, 7.932], [9.414, 2.832, 13.385], [5.554, 2.188, 9.634], [1.562, 7.044, 3.945]]}}, "run_times": ["melt and quench on a learned NEP in LAMMPS, and an anneal on PET-MAD-S 1.6, 6 runs (100 atoms): 791 to 817 s each on 4 vCPUs (AMD EPYC).", "r²SCAN+rVV10 relaxation in VASP, 6 runs (100 atoms): 688 to 1,364 s each on 16 vCPUs (AMD EPYC, Intel Xeon).", "a step, with no result, 4 runs: 82 to 168 s each on 16 vCPUs (AMD EPYC, Intel Xeon).", "r²SCAN+rVV10 elastic constants in VASP, 6 runs (100 atoms): 757 to 1,623 s each on 16 vCPUs (AMD EPYC, Intel Xeon).", "HSE06 levels in VASP, 4 runs (100 atoms): 174 to 304 s each on 16 vCPUs (AMD EPYC, Intel Xeon).", "r²SCAN optical spectrum in VASP, 4 runs (100 atoms): 537 to 743 s each on 16 vCPUs (AMD EPYC, Intel Xeon)."]}